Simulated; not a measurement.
{"material": "amorphous Ga₀.₇Al₀.₃O₁.₀₉N₀.₂₇ on GaN", "family": "amorphous insulators on GaN and silicon carbide", "design": {"channel": "GaN", "host": "Ga", "guest": "Al", "share": 0.3, "nitrogen": 0.2}, "what": "one cell of amorphous Ga₀.₇Al₀.₃O₁.₀₉N₀.₂₇", "formula": "Al16Ga37N15O57", "method": "Quenched from the melt with the learned potential PET-MAD, which also gave the vibrations, and relaxed with its cell in r²SCAN (our DFT code). The gap with vibrations is from one snapshot, so its difference from the gap at rest is noisy. A gap is at Γ. It passes over one filled level for every 20 anions, and up to as many empty ones that are spread over fewer than ten atoms. The optical permittivity is from r²SCAN in VASP.", "check_against_measurements": {"summary": "Barriers for holes were compared with 18 photoemission values from three groups, mostly of simple oxides on GaN. A change of insulator within one group's values was 0.63 eV off, against 1.03 eV for predicting no change, but among the metal oxides alone it was hardly better than predicting no change. Barriers for electrons failed the same check (1.6 eV off, no better than no change), and oxynitrides, the interface's own dipole and the other properties are unchecked.", "properties": {"barrier for holes": {"bar": "missed, with an error in a change of 0.63 eV, where 0.5 was allowed and predicting no change gives 1.03", "least_change_taken_as_resolved": "0.65 eV"}}, "failed": {"barrier for electrons": "an error in a change of 1.63 eV, against a bar of 0.50 and 1.60 for predicting no change"}}, "known_limit": "Against 12 measured cases on GaN and SiC, ten of this method's conduction edges were within about 0.8 eV, as often high as low. MgO's was about 3 eV too low, and that of an oxide of Al and Ti 1.5 eV too high. So a change in the barrier for electrons between insulators was no better than predicting none.", "caveats": ["By our own rule, a cell is partly crystallised if its cations' strongest Bragg peak is over half a perfect crystal's. Glassy ones have 0.15 to 0.4 of it, and some lie between.", "The hybrid's gaps of these glasses can miss those of real films by about 2 eV either way. Silica's is 9.9 eV against a measured 8.9 (Afanas'ev and Stesmans, 2000), and MgO's barriers on GaN are 2.3 eV for holes and 0.1 for electrons, against a measured 1.2 and 2.8 (Supardan and colleagues, 2019)."], "quench_ps": 14.1, "partly_crystallised": false, "density_g_cm3": 4.395, "optical_permittivity_zz": 3.516, "gap_ev": {"r2scan": 2.607, "hse06": 3.562, "dielectric_dependent_pbe0": 4.593, "dielectric_dependent_pbe0_with_vibrations": 4.391}, "cations": {"Al": {"anions_around": 4.125, "median_bond_angstrom": 1.778}, "Ga": {"anions_around": 4.297, "median_bond_angstrom": 1.928}}, "largest_force_left_ev_angstrom": 0.04, "structure_from_learned_potential": {"lattice_angstrom": [[11.633, 0.0, 0.0], [0.0, 11.633, 0.0], [0.0, 0.0, 11.633]], "sites_fractional": [["O", 0.8805, 0.7141, 0.5946], ["O", 0.1446, 0.1236, 0.702], ["O", 0.9054, 0.4299, 0.4408], ["O", 0.0841, 0.5812, 0.4758], ["Ga", 0.7747, 0.4646, 0.3545], ["Ga", 0.178, 0.2868, 0.7066], ["Al", 0.5136, 0.4947, 0.3839], ["Ga", 0.5819, 0.6073, 0.1464], ["O", 0.8482, 0.8586, 0.7714], ["O", 0.5573, 0.8888, 0.3904], ["Ga", 0.5915, 0.7223, 0.3934], ["Ga", 0.4751, 0.8926, 0.7152], ["Ga", 0.0996, 0.0786, 0.3893], ["O", 0.2673, 0.6289, 0.5853], ["O", 0.0692, 0.2706, 0.0764], ["O", 0.9668, 0.1851, 0.334], ["O", 0.7339, 0.6206, 0.1162], ["Al", 0.9654, 0.8001, 0.6934], ["Ga", 0.6215, 0.0045, 0.4984], ["Al", 0.7964, 0.1956, 0.6864], ["O", 0.7355, 0.3189, 0.3185], ["Ga", 0.0223, 0.4391, 0.0654], ["Ga", 0.4936, 0.9365, 0.2503], ["Al", 0.0938, 0.9391, 0.9896], ["N", 0.3084, 0.6652, 0.8574], ["Al", 0.4563, 0.3549, 0.1566], ["Ga", 0.8387, 0.5866, 0.6984], ["Ga", 0.3227, 0.5525, 0.7351], ["N", 0.5055, 0.3565, 0.4541], ["O", 0.652, 0.5558, 0.3726], ["O", 0.4806, 0.2941, 0.0218], ["N", 0.7952, 0.3049, 0.7948], ["O", 0.8752, 0.5694, 0.2818], ["Ga", 0.5644, 0.1524, 0.0583], ["O", 0.5079, 0.4801, 0.2219], ["Ga", 0.9357, 0.3902, 0.8285], ["O", 0.312, 0.343, 0.1893], ["O", 0.4444, 0.8513, 0.88], ["Al", 0.7562, 0.9682, 0.7069], ["Ga", 0.2608, 0.8209, 0.8564], ["O", 0.2517, 0.9506, 0.9624], ["N", 0.8452, 0.644, 0.8618], ["O", 0.2962, 0.9044, 0.7246], ["Ga", 0.7526, 0.3093, 0.9624], ["Ga", 0.0175, 0.0574, 0.7656], ["Ga", 0.0056, 0.8905, 0.2448], ["Ga", 0.0738, 0.2708, 0.2401], ["O", 0.68, 0.8366, 0.9901], ["Ga", 0.8177, 0.1944, 0.3935], ["O", 0.2198, 0.0434, 0.4983], ["O", 0.2509, 0.2065, 0.8955], ["O", 0.3584, 0.4555, 0.8898], ["O", 0.4752, 0.6556, 0.0455], ["O", 0.0519, 0.9219, 0.6778], ["O", 0.8525, 0.2423, 0.5547], ["O", 0.3275, 0.8386, 0.4688], ["N", 0.0981, 0.5349, 0.9585], ["Ga", 0.3648, 0.6906, 0.1909], ["Ga", 0.7677, 0.5426, 0.9695], ["O", 0.5021, 0.2286, 0.2305], ["Ga", 0.5895, 0.247, 0.3713], ["Al", 0.2573, 0.5499, 0.9613], ["Ga", 0.5666, 0.9356, 0.9529], ["O", 0.0892, 0.8085, 0.9139], ["O", 0.9211, 0.7851, 0.1776], ["O", 0.6328, 0.9047, 0.7739], ["O", 0.2621, 0.6301, 0.3075], ["Al", 0.9499, 0.3574, 0.5623], ["O", 0.4535, 0.6222, 0.4474], ["O", 0.308, 0.2841, 0.5985], ["O", 0.0551, 0.285, 0.8244], ["N", 0.8789, 0.4175, 0.9879], ["N", 0.6773, 0.1186, 0.4049], ["O", 0.3201, 0.1016, 0.1124], ["Ga", 0.5315, 0.1359, 0.7421], ["O", 0.0926, 0.309, 0.5546], ["N", 0.6394, 0.4404, 0.9252], ["O", 0.4638, 0.5156, 0.6683], ["Ga", 0.0859, 0.5534, 0.643], ["Al", 0.1095, 0.2072, 0.9452], ["O", 0.2566, 0.4337, 0.406], ["O", 0.3978, 0.0465, 0.3287], ["Al", 0.4867, 0.378, 0.8953], ["O", 0.6475, 0.7112, 0.5489], ["O", 0.3625, 0.8512, 0.1869], ["N", 0.5238, 0.3028, 0.7484], ["O", 0.5224, 0.7144, 0.2478], ["Ga", 0.1943, 0.9835, 0.6384], ["Ga", 0.3727, 0.9865, 0.4758], ["Al", 0.2215, 0.3012, 0.4702], ["O", 0.0154, 0.9484, 0.387], ["Ga", 0.3442, 0.0956, 0.9478], ["Al", 0.8162, 0.698, 0.2304], ["Al", 0.5766, 0.6312, 0.6633], ["Al", 0.7744, 0.782, 0.5088], ["O", 0.4625, 0.7434, 0.6597], ["O", 0.1962, 0.4568, 0.7101], ["N", 0.1032, 0.9575, 0.1431], ["Ga", 0.7327, 0.775, 0.8576], ["Al", 0.2347, 0.577, 0.4463], ["O", 0.5458, 0.9995, 0.1139], ["N", 0.1934, 0.2048, 0.3369], ["Ga", 0.0057, 0.5172, 0.3528], ["N", 0.0744, 0.4381, 0.2287], ["N", 0.9488, 0.4669, 0.6802], ["O", 0.6053, 0.669, 0.8133], ["Ga", 0.2357, 0.4772, 0.2332], ["O", 0.676, 0.1074, 0.6819], ["Al", 0.3785, 0.7223, 0.5387], ["Ga", 0.2596, 0.9563, 0.139], ["O", 0.7527, 0.924, 0.558], ["O", 0.2864, 0.5708, 0.109], ["Ga", 0.4562, 0.3564, 0.6068], ["Ga", 0.0177, 0.6588, 0.8953], ["O", 0.7134, 0.1886, 0.0463], ["O", 0.7568, 0.7621, 0.3574], ["Ga", 0.4708, 0.6934, 0.8952], ["Ga", 0.6652, 0.3985, 0.7626], ["Ga", 0.3364, 0.1814, 0.2523], ["O", 0.0429, 0.0653, 0.9227], ["N", 0.4826, 0.0187, 0.6022], ["O", 0.0557, 0.683, 0.7331], ["O", 0.872, 0.0742, 0.7288], ["O", 0.6953, 0.5224, 0.6642], ["N", 0.5008, 0.0833, 0.9018]]}, "structure_after_r2scan": {"lattice_angstrom": [[11.818, -0.081, 0.024], [-0.081, 11.722, -0.132], [0.024, -0.132, 11.277]], "sites_fractional": [["O", 0.8795, 0.7124, 0.5947], ["O", 0.1366, 0.1214, 0.6939], ["O", 0.9052, 0.4277, 0.4384], ["O", 0.0819, 0.5833, 0.4818], ["Ga", 0.7778, 0.4631, 0.3488], ["Ga", 0.1766, 0.2846, 0.7092], ["Al", 0.5222, 0.4955, 0.3828], ["Ga", 0.5817, 0.6067, 0.1395], ["O", 0.8446, 0.8586, 0.7761], ["O", 0.565, 0.8899, 0.3879], ["Ga", 0.5965, 0.7247, 0.3925], ["Ga", 0.4774, 0.895, 0.7158], ["Ga", 0.0996, 0.076, 0.3855], ["O", 0.2744, 0.6339, 0.5855], ["O", 0.0684, 0.2725, 0.0758], ["O", 0.9668, 0.1835, 0.3297], ["O", 0.7327, 0.6225, 0.1156], ["Al", 0.9622, 0.797, 0.6991], ["Ga", 0.6245, 0.0069, 0.4986], ["Al", 0.7961, 0.1922, 0.6865], ["O", 0.7377, 0.3171, 0.3127], ["Ga", 0.0216, 0.4404, 0.0685], ["Ga", 0.4946, 0.9353, 0.2503], ["Al", 0.0956, 0.9416, 0.9945], ["N", 0.3061, 0.6671, 0.8575], ["Al", 0.4546, 0.3552, 0.1556], ["Ga", 0.8363, 0.5847, 0.6973], ["Ga", 0.322, 0.5536, 0.7304], ["N", 0.507, 0.3566, 0.4488], ["O", 0.6593, 0.554, 0.371], ["O", 0.4755, 0.2972, 0.0152], ["N", 0.7916, 0.305, 0.7958], ["O", 0.879, 0.5686, 0.2772], ["Ga", 0.5568, 0.1558, 0.0601], ["O", 0.5114, 0.4804, 0.2181], ["Ga", 0.9322, 0.387, 0.8311], ["O", 0.3145, 0.3408, 0.1955], ["O", 0.4428, 0.8542, 0.8817], ["Al", 0.7551, 0.9682, 0.713], ["Ga", 0.2588, 0.82, 0.8542], ["O", 0.2496, 0.9513, 0.961], ["N", 0.8457, 0.6451, 0.8647], ["O", 0.2918, 0.9028, 0.7201], ["Ga", 0.747, 0.3122, 0.9667], ["Ga", 0.0133, 0.055, 0.7639], ["Ga", 0.0082, 0.8865, 0.2473], ["Ga", 0.0743, 0.2706, 0.2422], ["O", 0.6771, 0.8394, 0.998], ["Ga", 0.818, 0.193, 0.3864], ["O", 0.2188, 0.0295, 0.4909], ["O", 0.2478, 0.2046, 0.8886], ["O", 0.357, 0.4579, 0.8843], ["O", 0.4729, 0.6534, 0.0425], ["O", 0.0471, 0.9181, 0.6789], ["O", 0.8546, 0.2383, 0.5531], ["O", 0.3418, 0.8366, 0.4598], ["N", 0.0964, 0.5374, 0.9611], ["Ga", 0.3684, 0.6885, 0.192], ["Ga", 0.7694, 0.5417, 0.9699], ["O", 0.5031, 0.2278, 0.2233], ["Ga", 0.5933, 0.2472, 0.3665], ["Al", 0.2548, 0.5499, 0.9588], ["Ga", 0.5675, 0.9377, 0.953], ["O", 0.0864, 0.8091, 0.9205], ["O", 0.9281, 0.7793, 0.1741], ["O", 0.6316, 0.9088, 0.78], ["O", 0.2673, 0.6314, 0.313], ["Al", 0.9491, 0.3544, 0.5608], ["O", 0.4673, 0.6229, 0.4493], ["O", 0.3056, 0.2844, 0.5994], ["O", 0.0525, 0.2853, 0.8249], ["N", 0.877, 0.4186, 0.9938], ["N", 0.6772, 0.1206, 0.4023], ["O", 0.3195, 0.1016, 0.1108], ["Ga", 0.5314, 0.1376, 0.7395], ["O", 0.09, 0.3095, 0.5557], ["N", 0.6395, 0.4428, 0.9276], ["O", 0.464, 0.5163, 0.6677], ["Ga", 0.08, 0.5494, 0.651], ["Al", 0.1091, 0.2062, 0.9437], ["O", 0.2525, 0.4359, 0.4112], ["O", 0.4002, 0.0483, 0.3286], ["Al", 0.4851, 0.384, 0.8918], ["O", 0.6517, 0.7143, 0.552], ["O", 0.3655, 0.8487, 0.183], ["N", 0.5255, 0.304, 0.7446], ["O", 0.5242, 0.7135, 0.2464], ["Ga", 0.1882, 0.9787, 0.6366], ["Ga", 0.3731, 0.9864, 0.4777], ["Al", 0.2177, 0.3037, 0.4712], ["O", 0.0084, 0.9507, 0.3927], ["Ga", 0.3424, 0.097, 0.9423], ["Al", 0.82, 0.6962, 0.228], ["Al", 0.5771, 0.6311, 0.6612], ["Al", 0.7765, 0.7837, 0.5109], ["O", 0.466, 0.7452, 0.6607], ["O", 0.1941, 0.459, 0.7087], ["N", 0.1105, 0.9608, 0.1544], ["Ga", 0.7337, 0.7728, 0.8658], ["Al", 0.2283, 0.5784, 0.4501], ["O", 0.5447, 0.002, 0.1139], ["N", 0.1922, 0.2032, 0.3381], ["Ga", 0.0048, 0.5184, 0.3541], ["N", 0.0783, 0.4373, 0.2323], ["N", 0.9444, 0.4656, 0.6826], ["O", 0.6055, 0.6716, 0.8152], ["Ga", 0.2377, 0.4748, 0.2358], ["O", 0.6762, 0.1057, 0.6825], ["Al", 0.3852, 0.7225, 0.5341], ["Ga", 0.2653, 0.955, 0.1407], ["O", 0.7526, 0.9256, 0.5587], ["O", 0.2901, 0.564, 0.1099], ["Ga", 0.4544, 0.357, 0.6042], ["Ga", 0.0163, 0.6604, 0.9027], ["O", 0.7048, 0.1909, 0.0466], ["O", 0.7597, 0.7624, 0.3556], ["Ga", 0.4674, 0.6981, 0.8914], ["Ga", 0.666, 0.3977, 0.7594], ["Ga", 0.336, 0.1816, 0.2545], ["O", 0.0449, 0.0646, 0.9252], ["N", 0.4835, 0.0205, 0.6037], ["O", 0.0533, 0.6834, 0.7358], ["O", 0.8687, 0.0746, 0.7366], ["O", 0.6941, 0.522, 0.6613], ["N", 0.4973, 0.0844, 0.9]]}, "run_times": ["r²SCAN and HSE06 on the channel's crystal in our DFT code (4 atoms): 11 s on 16 vCPUs (Intel Xeon).", "melt, quench and vibrations of the glass with PET-MAD, 6 runs (125 atoms): 2,813 to 3,602 s each on 4 vCPUs (AMD EPYC).", "r²SCAN relaxation of the glass in our DFT code, 6 runs (125 atoms): 126 to 528 s each on 16 vCPUs (AMD EPYC, Intel Xeon).", "levels of the glass in our DFT code, once with HSE06 and twice with dielectric-dependent PBE0, 6 runs (125 atoms): 304 to 1,065 s each on 16 vCPUs (AMD EPYC, Intel Xeon).", "melt and quench of the insulator on the channel with PET-MAD, 10 runs (311 atoms): 1,189 to 2,128 s each on 16 vCPUs (AMD EPYC).", "r²SCAN relaxation of the stack in our DFT code, 10 runs (401 atoms): 389 to 1,259 s each on 16 vCPUs (AMD EPYC, Intel Xeon)."]}